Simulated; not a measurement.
{"material": "amorphous As₃₁Ge₂₇Te₄₂", "nominal_atomic_percent": {"As": 31.0, "Ge": 27.0, "Te": 42.0}, "how_its_cells_were_made": "A learned potential (a NEP) cooled 6 melts of about 100 atoms (starting temperature 1200 K) at 0.7 K/ps, under 0.3 GPa, and another, PET-MAD, annealed them. VASP, in r²SCAN+rVV10 without spin, then relaxed each glass's atoms and volume at 0 K. The melts were cooled under a load, which was chosen to bring six trial glasses near their measured densities. So fast a quench leaves more disorder than a real glass has, and the composition may really crystallise or unmix.", "cell": "Number 3 of 6. One cell's values scatter about the glass's.", "atoms_in_the_cell": {"As": 30, "Ge": 26, "Te": 41}, "structure": {"method": "A learned potential's quench, last relaxed in r²SCAN+rVV10 by our DFT code.", "cubic_cell_side_angstrom": 14.384, "positions_angstrom": {"As": [[5.22, 2.34, 8.01], [3.68, 14.11, 0.12], [5.42, 3.13, 12.36], [13.22, 2.81, 8.27], [0.46, 10.64, 8.07], [1.27, 3.17, 8.46], [8.48, 2.8, 10.93], [3.55, 3.65, 13.82], [11.33, 11.84, 12.99], [7.21, 3.26, 0.04], [10.93, 0.16, 8.53], [13.0, 3.8, 10.55], [13.55, 7.46, 3.09], [3.65, 12.22, 1.67], [5.66, 11.11, 12.76], [7.22, 10.09, 5.46], [8.35, 11.16, 14.16], [9.9, 3.93, 9.24], [10.82, 2.61, 0.98], [1.05, 3.43, 10.98], [1.09, 4.81, 3.72], [12.88, 13.39, 14.19], [0.71, 3.59, 1.51], [9.04, 10.49, 3.78], [5.22, 4.55, 1.06], [2.02, 3.23, 5.28], [11.76, 5.68, 3.15], [2.02, 13.39, 12.76], [3.22, 12.33, 5.56], [4.14, 10.32, 0.13]], "Ge": [[3.34, 11.52, 11.69], [9.32, 12.56, 8.31], [6.15, 5.09, 10.81], [3.66, 8.05, 5.04], [8.32, 5.51, 8.2], [9.61, 13.4, 12.14], [11.34, 0.99, 2.82], [6.09, 4.63, 7.49], [1.4, 13.89, 6.21], [10.43, 7.2, 0.79], [8.64, 8.77, 7.04], [5.63, 13.59, 13.13], [0.49, 9.16, 6.1], [3.04, 5.95, 13.15], [2.92, 11.07, 7.63], [13.23, 4.46, 4.74], [14.18, 7.6, 13.62], [7.42, 10.93, 1.99], [0.92, 1.21, 4.47], [10.87, 9.65, 10.26], [9.41, 1.97, 7.73], [7.04, 7.05, 0.3], [13.79, 9.58, 11.91], [12.67, 4.26, 1.31], [10.28, 0.96, 10.82], [4.34, 3.1, 4.54]], "Te": [[1.51, 6.02, 11.04], [4.5, 9.06, 7.42], [0.6, 11.8, 14.31], [1.94, 0.62, 8.57], [4.68, 0.87, 11.21], [7.26, 12.43, 6.64], [1.95, 10.45, 4.22], [4.32, 12.38, 9.4], [0.81, 1.02, 1.88], [12.67, 5.15, 7.2], [5.89, 12.85, 2.88], [8.87, 8.66, 13.4], [8.94, 7.96, 3.04], [9.36, 6.48, 6.01], [8.17, 11.92, 10.58], [9.14, 2.86, 5.3], [1.92, 9.46, 10.93], [12.49, 11.99, 10.6], [4.21, 5.56, 9.01], [12.55, 5.49, 13.39], [5.28, 1.04, 5.76], [8.01, 14.35, 14.02], [1.56, 6.83, 6.29], [5.65, 8.94, 1.82], [12.76, 1.82, 5.02], [10.73, 10.39, 7.61], [12.5, 8.89, 5.03], [12.85, 7.85, 10.05], [9.23, 0.33, 4.18], [5.59, 5.37, 5.01], [12.59, 8.92, 1.11], [13.65, 12.47, 6.52], [7.92, 7.82, 9.39], [5.03, 2.24, 2.24], [12.58, 1.57, 11.85], [8.96, 3.99, 2.23], [1.9, 7.07, 0.85], [7.29, 0.92, 8.83], [5.32, 7.12, 12.44], [9.01, 4.55, 12.95], [11.84, 12.9, 2.16]]}}, "density": {"method": "The volume that VASP's r²SCAN+rVV10 gave after the learned potential's quench.", "known_error": "It was about 4% under the measured density in 32 chalcogenide glasses and films.", "g_per_cm3": 5.23}, "thermal_conductivity": {"method": "Calculated by the harmonic theory of Allen and Feldman, in r²SCAN+rVV10 without spin, by our plane-wave PAW DFT code. That relaxed the cell's atoms again at its volume, to 0.003 eV/Å, and found its force constants by perturbation theory, at 300 eV and Γ. They were interpolated to 4×4×4 wavevectors, with the long-ranged forces of the Born charges. A mode's diffusivity sums its couplings to the others by the heat flux, and we gave that sum's delta function a Gaussian's standard deviation of 0.36 meV, which is four spacings of the lower half of the modes. The modes have Bose–Einstein statistics, and the structure is frozen at every temperature. Anharmonicity, the long free paths of sound waves, any electrons' heat and a film's interfaces are left out.", "known_error": "It usually reads low, and it failed its check on changes. For about 35 chalcogenide glasses and films at room temperature, it gave a median of about 0.75 of the measured value, and 0.6 to 1.15 for eight in ten. Most bulk selenides read about 0.7, as did Ge₂Sb₂Te₅, the best-measured film, while one laboratory's films and two Te-rich glasses mostly read high. It followed the changes among bulk Ge–Ga–Se glasses, but among like tellurides it did worse than assuming none. Other temperatures are unchecked, and many such glasses soften or crystallise below 600 K.", "at_300_k_w_per_m_k": 0.148, "along_x_y_and_z_at_300_k_w_per_m_k": [0.141, 0.149, 0.154], "by_temperature_w_per_m_k": {"100 K": 0.137, "150 K": 0.143, "200 K": 0.146, "250 K": 0.147, "300 K": 0.148, "400 K": 0.149, "500 K": 0.149, "600 K": 0.149}}, "dielectric_response": {"method": "Perturbation theory in r²SCAN+rVV10 by our DFT code, on one shifted k-point, with the ions' part from the harmonic modes at Γ. One soft mode can dominate that part in a cell.", "known_error": "These weren't checked against measurements, and defect levels in a quenched cell's gap can inflate them. In 99 chalcogenide cells the electronic constant was a median 6% above that of a method in VASP, and the static one 9%. In this cell, the program warned that the k-points may be too few for this response.", "electronic_dielectric_constant": 16.3, "static_dielectric_constant": 26.2, "mean_born_charges_e": {"As": 0.21, "Ge": 1.93, "Te": -1.38}}, "run_times": ["r²SCAN+rVV10 relaxation, perturbation theory with a field and Allen–Feldman sums in our DFT code (97 atoms): 1,077 s on 16 vCPUs (AMD EPYC)."]}